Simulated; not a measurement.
{"formula": "NiTa2O6", "space_group": "P4_2/mnm", "property": "sound speeds, the Debye temperature, and rough estimates of the thermal conductivity", "method": {"name": "Christoffel's equation for sound, starting from the crystal as relaxed in PBEsol", "program": "dft", "run_in": "PBEsol", "by_quantity": ["Debye temperature, longitudinal speed of sound, transverse speed of sound: PBEsol, from the elastic constants"], "in_general": "The elastic constants, from strained cells in the ground state's own method, give the speeds and the Debye temperature. Cahill's model gives the conductivity of a glass, and Slack's formula a rough one for the crystal, with no scattering calculated and the anharmonicity guessed from Poisson's ratio. In our test on 51 measured crystals, with r²SCAN's elastic constants, Slack's was typically off by a factor of 2.6, either way. The ground state's own program gives the stresses. Our own scripts fit the elastic constants to them, and apply the published formulas."}, "values": {"longitudinal_sound_speed_of_a_polycrystal_in_km/s": 6.11, "shear_sound_speed_of_a_polycrystal_in_km/s": 3.21, "Debye_mean_of_the_sound_speeds_in_km/s": 3.51, "highest_sound_speed_in_any_direction_in_km/s": 6.81, "lowest_sound_speed_in_any_direction_in_km/s": 2.2, "acoustic_impedance_of_a_polycrystal_in_MRayl": 52.2, "Debye_temperature_from_the_elastic_constants_in_K": 468, "least_lattice_thermal_conductivity_at_300_K_by_Cahill's_model_in_W/(m_K)": 1.17, "lattice_thermal_conductivity_at_300_K_by_Slack's_formula_in_W/(m_K)": 5.9}, "structure": {"cell": {"a": 4.727, "c": 8.998}, "sites": [["Ni", "2a", 0, 0, 0], ["Ta", "4e", 0, 0, 0.3307], ["O", "4f", 0.3075, 0.3075, 0], ["O", "8j", 0.2974, 0.2974, 0.3281]], "relaxed_in": "PBEsol", "starting_structure": "a measured one from the Crystallography Open Database"}, "notes_on_the_results": {"notes": ["Sound, from the elastic constants by the DFT code's PBEsol: in a polycrystal 6.11 km/s lengthwise and 3.21 in shear, from a bulk modulus of 202 GPa, a shear modulus of 88.0 GPa and a density of 8.53 g/cm³. Its acoustic impedance is 52.2 MRayl.", "The three waves' speeds in km/s are 5.43, 4.66 and 3.19 along a; 6.60, 3.19 and 3.19 along c. Over all directions they range from 2.20 to 6.81.", "Debye temperature: 468 K, from a mean speed of 3.51 km/s, which is over the single crystal's directions and weights the slowest waves most.", "Cahill's model gives 1.17 W/(m K) at 300 K for the conductivity that its lattice would have as a glass, which is roughly the least that it could have.", "Slack's formula gives 5.9 W/(m K) at 300 K, for 18 atoms in the primitive cell and a Grüneisen parameter of 1.83, which is only guessed from Poisson's ratio, 0.31. No scattering of phonons was calculated."]}, "run_times": {"this_calculation": ["PBEsol relaxation in a fixed cell for the elastic constants, 7 runs (36 atoms, 54 k-points, spin-polarised): from 86 s (6 steps) to 3.4 min (13 steps) on 16 vCPUs (AMD EPYC), summing to 15 min."]}}